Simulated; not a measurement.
{"formula": "Rb3BiPu2Se6", "space_group": "C2/m", "property": "effective masses", "method": {"name": "r²SCAN+rVV10 without spin–orbit coupling or phonons, as the bare bands' conductivity masses, averaged over each edge's carriers at 300 K", "program": "The DFT code and BoltzTraP2 26.3.1"}, "notes": ["A carrier's mass is the harmonic mean over directions.", "The distance to the next band is the least at one k-point, among the states within 0.1 eV of the edge.", "The moments are held in their order, which a real crystal may have lost at 300 K. Another order, even of nearly the same energy, can halve or double a heavy mass.", "Values are capped at 50 mₑ. A heavier mass is only rough, and the interpolation's noise can make it far too light.", "The magnetic cell is 4 times as large as the crystal's primitive cell. That folds the bands, so the next band can be the same one, brought from another wavevector.", "In reality an actinide's 5f bands are much changed by spin–orbit coupling and by correlation, which are left out, so the figures for any edge that is made of them are only a rough guide.", "The remaining notes are on the crystal's structure and ground state.", "A partly filled 5f shell has several states in r²SCAN, and a calculation can end in one that is up to 0.1 eV per atom above the lowest, with another gap and another ranking of the magnetic orders.", "r²SCAN puts the filled 5f levels of plutonium too high and the empty ones too low, so the real gap may be much wider than r²SCAN's. The ground state leaves out spin–orbit coupling, which may narrow or close its gap.", "r²SCAN+rVV10 can choose the wrong magnetic order, or give one to a crystal that really has none."], "caution": "Some of these results are doubtful; see the notes after them.", "values": {"electron_mass_mₑ": "over 50", "electron_masses_by_direction_mₑ": {"along a": "over 50", "along b": "over 50", "normal to the ab plane": "over 50"}, "electron_density_of_states_mass_mₑ": 18, "effective_density_of_conduction_states_at_300_K_per_cm3": 1.8e+21, "distance_to_the_next_conduction_band_of_its_spin_eV": 0.0, "hole_mass_mₑ": "over 50", "hole_masses_by_direction_mₑ": {"along b": "over 50", "at 11° from the normal to the ab plane": "over 50", "at 11° from a": "over 50"}, "hole_density_of_states_mass_mₑ": 19, "effective_density_of_valence_states_at_300_K_per_cm3": 2.1e+21, "distance_to_the_next_valence_band_of_its_spin_eV": 0.0}, "structure": {"cell": {"a": 7.481, "b": 12.956, "c": 8.243, "beta": 107.53}, "sites": [["Rb", "2a", 0, 0, 0], ["Rb", "4g", 0, 0.3349, 0], ["Bi", "2d", 0, 0.5, 0.5], ["Pu", "4h", 0, 0.1668, 0.5], ["Se", "4i", 0.2312, 0, 0.701], ["Se", "8j", 0.2351, 0.3325, 0.7015]], "relaxed_in": "r²SCAN+rVV10", "starting_structure": "a calculated one from the Alexandria database"}, "ground_state": {"method": "r²SCAN+rVV10", "program": "dft", "energy_above_hull_meV_per_atom": 0, "magnetic_order": "antiferromagnetic"}, "notes_on_the_results": {"notes": ["Electrons: 120 mₑ along a, 140 along b and 1000 normal to the ab plane, with a harmonic mean of 180. Their density-of-states mass, with all bands and valleys, is 17.5 mₑ. At the edge's own wavevector, the next band of its spin lies 0.01 eV higher. Among the states within 0.1 eV of the edge, that vertical distance falls to zero.", "Holes: 59 mₑ along b, 4200 at 11° from the normal to the ab plane and 16000 at 11° from a, with a harmonic mean of 170. Their density-of-states mass, with all bands and valleys, is 19.4 mₑ. At the edge's own wavevector, the next band of its spin lies 0.03 eV lower. Among the states within 0.1 eV of the edge, that vertical distance falls to zero.", "The gap of these bands, 0.89 eV, is well under HSE06's, 2.67, so their edges may be other states than the real ones, or have other shapes.", "The interpolation failed our checks on a uniform k-mesh of 45 points, so these masses are from one of 108, with any finer points near the band edges.", "A check of the slopes at some points suggests that the interpolation makes the electrons about 11% too heavy.", "The remaining notes are on the crystal's structure and ground state.", "The ground state's moments on plutonium are the spins alone, without the orbital moments that spin–orbit coupling brings. The real moments on plutonium, and their order, may be quite different, or they may vanish.", "In its magnetic order, a distortion shifts atoms by up to 0.02 Å, which is averaged out in the structure that is given."], "on_the_method": {"known_error": "We have no test on magnets or on bands as narrow as its electrons' and holes', whose masses depend strongly on the functional, and whose real carriers often hop as small polarons."}}, "run_times": {"this_property": ["r²SCAN+rVV10 single point with band energies, 13 runs (48 atoms, 36 k-points, spin-polarised): from 21 min (bands at 2 k-points) to 79 min (bands at 160 k-points) on 16 vCPUs (Intel Xeon), summing to 11 h.", "BoltzTraP2, band interpolation and Boltzmann transport, 2 runs (48 atoms, 44 bands): 5 s (154 irreducible k-points) and 7 s (15 irreducible k-points) on 4 vCPUs (AMD EPYC).", "Together these used 175 vCPU-hours."]}}